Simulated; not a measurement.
{"material": "amorphous SiO₂/largely crystalline HfO₂ with an oxide layer of 75% Pr and 25% Ba", "family": "dipole layers between amorphous silica and largely crystalline hafnia", "design": {"dopant": "Ba", "codopant": "Pr", "share": 75}, "added_cations_1e14_per_cm2": {"Ba": 1.81, "Pr": 5.44}, "method": "Learned potentials made this structure. NEP89 quenched the two films, and PET-MAD relaxed them, and then, with every mass set to 25 u, melted the middle of the stack at 5000 K, held it at 3200 K for 4.5 ps, cooled it to 1400 K in 9 ps and then to 100 K, and relaxed it. r²SCAN in our DFT code at 500 eV (PAW, Γ point, dipole correction) then relaxed it for up to 12 steps, towards 0.12 eV/Å. Atoms tagged 0 stayed where the potentials put them, and those tagged 2 moved as one body. The undoped stacks' and crystalline oxides' values were calculated beforehand in our DFT code, with the same PAW files. A threshold shift is the vacuum step of a blank, which is the same stack with a layer of HfO₂, less this stack's. The learned potential is poor for open 4f shells, so it melted La in place of Pr, and only the DFT relaxation tells the two apart. There Pr is trivalent, with its 4f electrons held in the core, so their levels are left out of the gap.", "check_against_measurements": "This method missed its check: for six elements, differences between mean shifts were 0.32 V off, where 0.25 was allowed and predicting no change gives 0.44. That supports a large change's direction, and not its size. The other quantities are unchecked. No measured shift was compared for Ba. No measured shift was compared for Pr.", "limits": "There is no silicon channel, gate metal or fixed charge, and the layer was put at the interface by hand. The potentials have no explicit long-range electrostatics. PET-MAD's energies favour large dipoles more than r²SCAN's do, so it probably exaggerates differences between layers. The slab's free faces can set its gap. The melt's height is fixed by an assumed volume for each oxide, which the added thickness mostly repeats.", "note": "This is one small glass. Its step scatters from glass to glass by 0.6 to 1.2 V, depending on the layer, so only the mean of many is a prediction. A state's shares are as our DFT code divides it among the atoms, and another division would give other shares.", "caution": "Some of these results are doubtful; see the notes after them.", "zero_of_the_shifts": "The blank only adds HfO₂ to HfO₂, which should shift nothing, yet its vacuum step lies 0.26 ± 0.05 V from that of the stack with no layer, for an unknown cause. So the zero of these shifts is unsure by about that much, and those from the blank were mostly more negative than the measured ones.", "threshold_shift_of_all_cells_V": {"mean": -0.905, "standard_error": 0.081, "cells": 128, "mean_from_the_stack_with_no_layer": -0.641}, "r2SCAN": {"vacuum_step_hafnia_less_silica_eV": -0.473, "slab_gap_eV": 3.548, "highest_filled_state_shares": {"Si": 0.01, "O": 0.95, "Hf": 0.02, "Ba": 0.0, "Pr": 0.02}, "lowest_empty_state_shares": {"Si": 0.03, "O": 0.54, "Hf": 0.01, "Ba": 0.08, "Pr": 0.34}, "threshold_shift_V": -1.143, "largest_force_left_eV_per_angstrom": 0.098, "dopants": {"Ba": {"effective_coordination_number": 4.38, "oxygen_bond_angstrom": 2.643, "share_of_its_oxygens_on_Si": 0.18, "share_of_its_oxygens_on_Hf": 0.73}, "Pr": {"effective_coordination_number": 5.22, "oxygen_bond_angstrom": 2.402, "share_of_its_oxygens_on_Si": 0.52, "share_of_its_oxygens_on_Hf": 0.48}}, "Si_O_Si_bridges": 42, "oxygens_on_one_Si": 12, "O_O_bonds": 0}, "structure_from_the_learned_potentials": {"cell_angstrom": [10.5, 10.5, 30.0], "elements": "Si O Si O O O O O O Si O O O O Si Si O Si O Si O O O O Si O Si Si O O Si O O Si Si Si O O O Si O Si O O O Si Si Si Si O O O O O O O O O O O Si Si O O Si O O Si O O O O Hf O O O O O O O O O O O Hf Hf Hf O Hf O O O O O Hf Hf O O Hf O Hf O O O Hf O O O O Hf Hf O O Hf O O O O Hf Hf O O Hf Hf O O Hf O O Hf O O O Hf Hf O O O Hf O Hf O Hf O O Ba O O O O O Pr Pr Ba Pr O O Pr O O O Pr Pr", "tags": "1110101011001010111000011000011000001001101011011110011011100010000111001111212221121112122211122121222212112221222121112112111221111221122122221111111111111111111", "positions_angstrom": [[7.031, 8.729, 11.033], [10.407, 0.718, 10.388], [2.697, 8.609, 11.854], [9.895, 1.526, 6.414], [2.947, 2.875, 13.036], [2.95, 8.216, 5.692], [3.624, 8.78, 13.126], [3.954, 6.67, 9.117], [1.822, 2.343, 10.699], [0.16, 9.792, 11.136], [7.539, 0.433, 5.646], [5.524, 9.154, 5.617], [1.766, 7.265, 11.937], [8.316, 4.594, 8.058], [10.003, 9.767, 14.09], [4.426, 3.384, 8.94], [1.953, 4.74, 11.694], [7.285, 4.284, 9.261], [4.235, 3.324, 10.64], [0.412, 2.685, 6.957], [1.203, 8.597, 7.603], [1.874, 0.763, 8.582], [1.94, 2.366, 6.541], [7.565, 5.584, 10.193], [8.334, 5.982, 11.571], [10.326, 4.081, 6.392], [7.068, 9.426, 6.087], [8.041, 10.284, 8.687], [0.317, 2.795, 8.586], [5.914, 8.148, 10.015], [2.778, 3.325, 11.52], [9.375, 7.399, 7.638], [2.1, 6.208, 7.186], [9.219, 7.242, 6.02], [4.06, 9.236, 6.347], [2.875, 1.327, 7.392], [4.056, 2.022, 15.815], [3.12, 4.274, 8.612], [8.546, 5.795, 5.695], [8.552, 8.369, 16.233], [8.022, 7.587, 11.588], [1.636, 7.568, 6.414], [9.731, 0.749, 14.68], [5.764, 4.244, 8.587], [7.341, 3.027, 10.265], [6.054, 0.242, 13.157], [8.265, 1.59, 6.523], [4.447, 8.18, 9.337], [1.076, 6.023, 11.169], [5.485, 10.188, 14.598], [7.729, 9.969, 10.231], [0.289, 7.352, 5.487], [3.415, 0.221, 6.348], [10.009, 5.812, 11.556], [3.45, 8.786, 10.432], [9.588, 9.929, 8.351], [7.177, 7.523, 16.177], [6.404, 9.333, 12.392], [9.751, 9.688, 12.452], [7.849, 1.303, 8.101], [10.303, 8.498, 8.401], [2.657, 5.803, 8.661], [1.349, 6.064, 9.583], [7.112, 9.356, 7.719], [8.732, 4.411, 6.514], [4.313, 8.902, 7.898], [8.168, 8.371, 5.486], [0.932, 1.652, 9.564], [1.681, 9.902, 11.754], [0.049, 8.515, 10.065], [4.19, 2.051, 8.037], [7.878, 3.098, 6.021], [6.051, 6.65, 20.224], [3.86, 10.25, 17.252], [0.814, 6.296, 20.856], [4.254, 5.847, 20.904], [0.797, 4.295, 24.513], [5.867, 2.677, 18.265], [4.299, 4.295, 24.513], [0.798, 9.544, 24.514], [9.55, 1.886, 22.504], [7.834, 5.815, 20.918], [1.302, 5.399, 16.32], [7.799, 9.543, 24.513], [0.784, 10.176, 19.239], [5.954, 2.031, 20.179], [9.422, 6.906, 20.294], [4.3, 9.544, 24.513], [8.023, 9.867, 19.225], [6.049, 9.861, 22.694], [6.047, 1.888, 22.504], [9.55, 9.86, 22.693], [0.937, 0.046, 17.28], [3.849, 7.052, 15.72], [0.863, 4.668, 18.148], [2.548, 8.393, 24.084], [4.295, 7.103, 24.451], [7.821, 3.112, 20.066], [9.55, 3.144, 24.086], [8.0, 2.203, 16.474], [4.299, 5.728, 22.983], [7.801, 4.294, 24.514], [7.801, 7.102, 24.454], [4.3, 1.854, 24.46], [2.699, 6.992, 20.308], [2.548, 4.613, 22.695], [7.884, 0.634, 20.839], [8.268, 9.8, 17.127], [9.55, 4.608, 22.691], [6.049, 3.143, 24.087], [9.55, 8.393, 24.085], [2.571, 0.884, 19.152], [0.799, 7.102, 24.458], [4.3, 0.482, 22.988], [2.543, 7.139, 22.5], [6.157, 5.643, 18.58], [0.8, 1.853, 24.459], [1.003, 9.282, 14.515], [2.613, 1.507, 17.09], [4.138, 9.896, 19.219], [2.551, 1.891, 22.506], [4.613, 8.064, 19.769], [9.533, 2.196, 20.475], [2.549, 3.145, 24.088], [2.434, 3.214, 18.219], [2.366, 6.068, 18.614], [2.511, 2.453, 20.405], [6.05, 4.611, 22.696], [6.05, 7.137, 22.502], [9.851, 1.384, 16.576], [6.115, 0.11, 18.914], [0.664, 3.392, 20.141], [1.311, 1.959, 15.647], [7.8, 0.478, 22.986], [0.798, 5.73, 22.984], [0.726, 0.829, 20.899], [10.153, 3.298, 17.273], [7.799, 1.852, 24.456], [0.8, 0.481, 22.987], [9.54, 0.958, 18.821], [7.801, 5.728, 22.984], [9.552, 7.136, 22.502], [6.049, 8.394, 24.084], [2.55, 9.865, 22.696], [9.874, 8.841, 19.696], [0.681, 4.04, 14.369], [7.72, 5.106, 12.769], [7.512, 8.062, 19.796], [8.794, 8.829, 14.665], [9.923, 7.722, 16.758], [7.212, 1.339, 13.309], [5.501, 7.81, 14.588], [3.028, 0.639, 13.896], [4.22, 4.836, 17.167], [7.823, 4.139, 17.948], [4.84, 1.038, 12.446], [4.434, 0.586, 20.843], [6.377, 3.119, 12.244], [2.235, 8.801, 19.421], [4.312, 3.156, 20.45], [9.658, 5.611, 18.788], [1.691, 7.811, 16.35], [6.095, 0.969, 16.563]]}, "structure_after_r2SCAN": {"cell_angstrom": [10.5, 10.5, 30.0], "elements": "Si O Si O O O O O O Si O O O O Si Si O Si O Si O O O O Si O Si Si O O Si O O Si Si Si O O O Si O Si O O O Si Si Si Si O O O O O O O O O O O Si Si O O Si O O Si O O O O Hf O O O O O O O O O O O Hf Hf Hf O Hf O O O O O Hf Hf O O Hf O Hf O O O Hf O O O O Hf Hf O O Hf O O O O Hf Hf O O Hf Hf O O Hf O O Hf O O O Hf Hf O O O Hf O Hf O Hf O O Ba O O O O O Pr Pr Ba Pr O O Pr O O O Pr Pr", "tags": "1110101011001010111000011000011000001001101011011110011011100010000111001111212221121112122211122121222212112221222121112112111221111221122122221111111111111111111", "positions_angstrom": [[7.038, 8.709, 11.024], [10.404, 0.727, 10.385], [2.694, 8.63, 11.841], [9.895, 1.526, 6.414], [2.957, 2.844, 13.019], [2.95, 8.216, 5.692], [3.638, 8.822, 13.095], [3.954, 6.67, 9.117], [1.832, 2.364, 10.676], [0.171, 9.792, 11.114], [7.539, 0.433, 5.646], [5.524, 9.154, 5.617], [1.78, 7.273, 11.911], [8.316, 4.594, 8.058], [10.043, 9.668, 14.035], [4.426, 3.384, 8.94], [1.986, 4.743, 11.7], [7.286, 4.271, 9.252], [4.254, 3.334, 10.64], [0.412, 2.685, 6.957], [1.203, 8.597, 7.603], [1.874, 0.763, 8.582], [1.94, 2.366, 6.541], [7.558, 5.561, 10.192], [8.342, 5.96, 11.561], [10.326, 4.081, 6.392], [7.068, 9.426, 6.087], [8.041, 10.284, 8.687], [0.317, 2.795, 8.586], [5.912, 8.134, 10.012], [2.793, 3.319, 11.515], [9.375, 7.399, 7.638], [2.1, 6.208, 7.186], [9.219, 7.242, 6.02], [4.06, 9.236, 6.347], [2.875, 1.327, 7.392], [4.186, 1.998, 15.762], [3.12, 4.274, 8.612], [8.546, 5.795, 5.695], [8.543, 8.378, 16.171], [8.027, 7.561, 11.562], [1.636, 7.568, 6.414], [9.828, 0.662, 14.615], [5.764, 4.244, 8.587], [7.382, 2.989, 10.202], [6.096, 0.246, 13.113], [8.265, 1.59, 6.523], [4.445, 8.18, 9.338], [1.089, 6.013, 11.175], [5.491, 10.228, 14.55], [7.731, 9.953, 10.225], [0.289, 7.352, 5.487], [3.415, 0.221, 6.348], [10.016, 5.794, 11.542], [3.445, 8.8, 10.414], [9.588, 9.929, 8.351], [7.085, 7.68, 16.155], [6.412, 9.307, 12.382], [9.752, 9.631, 12.406], [7.849, 1.303, 8.101], [10.303, 8.498, 8.401], [2.657, 5.803, 8.661], [1.35, 6.046, 9.584], [7.112, 9.356, 7.719], [8.732, 4.411, 6.514], [4.313, 8.902, 7.898], [8.168, 8.371, 5.486], [0.936, 1.655, 9.564], [1.685, 9.925, 11.736], [0.063, 8.512, 10.049], [4.19, 2.051, 8.037], [7.878, 3.098, 6.021], [6.204, 6.564, 20.112], [4.015, 10.211, 17.166], [0.96, 6.209, 20.766], [4.404, 5.767, 20.803], [0.948, 4.214, 24.425], [6.0, 2.606, 18.204], [4.45, 4.214, 24.425], [0.949, 9.463, 24.425], [9.701, 1.805, 22.416], [7.977, 5.738, 20.829], [1.29, 5.333, 16.26], [7.949, 9.462, 24.424], [0.935, 10.08, 19.166], [6.098, 1.935, 20.105], [9.564, 6.821, 20.205], [4.451, 9.463, 24.425], [8.169, 9.785, 19.149], [6.2, 9.78, 22.605], [6.198, 1.807, 22.416], [9.701, 9.78, 22.604], [1.07, -0.093, 17.204], [3.815, 6.993, 15.639], [0.991, 4.565, 18.095], [2.699, 8.312, 23.996], [4.446, 7.023, 24.363], [7.977, 3.001, 20.01], [9.7, 3.063, 23.998], [8.137, 2.177, 16.386], [4.45, 5.648, 22.895], [7.952, 4.214, 24.426], [7.952, 7.021, 24.366], [4.451, 1.773, 24.372], [2.848, 6.906, 20.214], [2.699, 4.532, 22.607], [8.035, 0.525, 20.756], [8.39, 9.859, 17.021], [9.7, 4.527, 22.603], [6.2, 3.063, 23.998], [9.7, 8.312, 23.996], [2.711, 0.793, 19.066], [0.95, 7.021, 24.369], [4.451, 0.401, 22.9], [2.694, 7.058, 22.411], [6.324, 5.562, 18.468], [0.95, 1.772, 24.371], [1.014, 9.114, 14.453], [2.752, 1.442, 17.026], [4.283, 9.804, 19.119], [2.702, 1.81, 22.417], [4.756, 7.971, 19.655], [9.702, 2.102, 20.405], [2.7, 3.065, 24.0], [2.596, 3.141, 18.145], [2.483, 5.98, 18.523], [2.674, 2.347, 20.334], [6.201, 4.53, 22.607], [6.201, 7.056, 22.413], [9.94, 1.247, 16.527], [6.26, 0.032, 18.823], [0.818, 3.294, 20.073], [1.477, 1.792, 15.537], [7.951, 0.398, 22.898], [0.949, 5.65, 22.895], [0.88, 0.741, 20.82], [10.34, 3.141, 17.219], [7.95, 1.771, 24.367], [0.951, 0.4, 22.898], [9.694, 0.862, 18.75], [7.952, 5.647, 22.896], [9.703, 7.056, 22.413], [6.2, 8.313, 23.995], [2.701, 9.784, 22.608], [10.021, 8.755, 19.619], [0.683, 3.89, 14.371], [7.706, 5.082, 12.748], [7.662, 7.973, 19.672], [8.803, 8.763, 14.589], [9.847, 7.651, 16.731], [7.283, 1.307, 13.27], [5.468, 7.863, 14.542], [3.116, 0.646, 13.897], [4.346, 4.805, 17.084], [7.983, 4.016, 17.934], [4.915, 1.063, 12.372], [4.562, 0.49, 20.755], [6.427, 3.08, 12.187], [2.384, 8.706, 19.313], [4.467, 3.056, 20.391], [9.787, 5.492, 18.722], [1.666, 7.719, 16.303], [6.216, 0.924, 16.535]]}, "notes_on_the_results": {"known_limit": "Where our DFT code holds a lanthanide's 4f shell in the core, it uses pslibrary's PAW files with an added f projector. That projector was set by agreement with VASP, so a repeat in VASP isn't wholly independent. "}, "run_times": ["melt and quench of 2 cells with the learned potential PET-MAD, 64 runs (163 atoms): 4,009 to 5,451 s each on 4 vCPUs (AMD EPYC).", "r²SCAN relaxation in our DFT code, 128 runs (163 atoms): 138 to 1,197 s each on 16 vCPUs (AMD EPYC, Intel Xeon).", "HSE06 single point in our DFT code, 4 runs (163 atoms): 580 to 788 s each on 16 vCPUs (AMD EPYC)."]}